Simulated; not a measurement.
{"subject": "Segregation of Zn in place of Al to the Σ5 (210)[001] symmetric tilt boundary of Al3Sc (L12)", "series": ["Guests in place of Al at the Σ5 (210)[001] symmetric tilt boundary of Al3Sc (L12), in which the guest changes", "Zn in place of Al at the grain boundaries of Al3Sc (L12), in which the boundary changes"], "method": "Plane-wave PAW r²SCAN, at a cutoff of 360 eV, with no spin–orbit coupling, zero-point energy or entropy. The periodic cell has 168 sites and one guest for every 1.12 nm² of the boundary, 9.1 Å from its images. Its size is fixed, and its second boundary, whose atoms are held, is 13.2 Å away. The learned potential PET-MAD proposed forms at the boundary from 52 starts. r²SCAN relaxed 6 of those forms, mostly the likeliest to be lowest. The perfect crystal, in a cell of 108 sites, was searched likewise. Throughout, the perfect crystal included, the guest replaces one Al atom. It may prefer another sort of site, which isn't compared here. A guest beside a vacancy wasn't tried, and a large one may lie lower there. Relaxations ran to 0.015 eV/Å, looser than the program's default, on 3 k-points with a Gaussian smearing of 0.25 eV. Each energy is a single point on 18 k-points, at a smearing of 0.15 eV, with a search for lower electronic states, extrapolated to no smearing. In those the program solves a few k-points and interpolates to the rest, which isn't its default, and the search's trials take a coarser mesh. The other cells' meshes are about as dense. The other methods are such single points on r²SCAN's lowest structures, scaled to their own volume of Al3Sc: PBEsol (300 eV, lengths × 0.9961) and RPBE (300 eV, lengths × 1.0128). Neighbours are an element's atoms up to 1.25 times as far as its nearest. A Bader charge is left out where the program warned that the basins are ill-defined. A segregation energy is a form's energy less that of the guest's lowest form in the perfect crystal, so a negative one means that the boundary binds it. Whether the guest would dissolve or precipitate isn't tested.", "known_errors": "In our tests on 6 cases in conducting compounds, twice the area moved the lowest segregation energy by 0.03 eV on average (3% of the mean size, and at most 0.05 eV), and the change in the work of separation by 0.02 eV on average (2% of the mean size, and at most 0.03 eV). Harder searches on other potentials found a form over 0.05 eV lower, in the bulk or at the boundary, in 1 of 20 random cases, and on the faces in 1 of 20. The wider cells were of NiAl, RuAl and TiN, the searches were in those, ZrN and TaN, and neither had a silicide or an antisite.", "lab_check": "Too few measurements could be compared to pass or fail our segregation energies in conducting compounds. Against the only one, a loosely measured free energy in NiAl, r²SCAN bound the guest too strongly, by 438% of the measured size.", "clean_boundary": {"method": "r²SCAN", "crystal": "L12", "sigma": 5, "disorientation_deg": 36.87, "energy_J_m2": 0.9, "excess_volume_A": 0.41, "work_of_separation_J_m2": 2.28, "roomiest_hole_radius_A": 2.34, "roomiest_hole_radius_in_the_bulk_A": 2.04, "repeat_in_coincidence_cells": 1, "found_by": "A search of 1,721 trials on interatomic potentials, ranked by the learned PET-MAD, varied the grains' slide, the boundary's number of atoms and its repeat, at the crystal's composition. r²SCAN relaxed the lowest candidates, and this is the lowest of those that ended soundly, or the simplest that ties with it. Another form lies within 3% of its energy."}, "in_the_perfect_crystal": [{"form": "in place of Al", "r²SCAN": {"site_without_the_guest": {"neighbours": "4 Sc at a mean 2.89 Å and 8 Al at a mean 2.89 Å", "Voronoi_volume_A3": 17.1}, "guest_to_neighbours_A": {"Al": [2.87, 2.87, 2.87, 2.87, 2.87, 2.87, 2.87, 2.87], "Sc": [2.9, 2.9, 2.9, 2.9]}, "guest_Voronoi_volume_A3": 16.9, "largest_move_of_the_host_A": 0.02, "guest_Bader_charge_e": -0.78}}], "at_the_boundary": [{"form": "in place of Al, 1.3 Å from the plane", "such_places_per_nm2": 5.36, "r²SCAN": {"site_without_the_guest": {"neighbours": "6 Al at a mean 2.77 Å and 4 Sc at a mean 2.91 Å", "Voronoi_volume_A3": 17.1}, "guest_to_neighbours_A": {"Al": [2.51, 2.63, 2.68, 2.71, 2.71], "Sc": [2.85, 2.85, 2.95, 2.95]}, "guest_Voronoi_volume_A3": 16.6, "largest_move_of_the_host_A": 0.11, "guest_Bader_charge_e": -1.4, "segregation_energy_eV": -0.31}}, {"form": "in place of Al, 0.2 Å from the plane (the roomiest site)", "such_places_per_nm2": 5.36, "r²SCAN": {"site_without_the_guest": {"neighbours": "6 Al at a mean 2.71 Å and 4 Sc at a mean 3.19 Å", "Voronoi_volume_A3": 18.8}, "guest_to_neighbours_A": {"Al": [2.51, 2.56, 2.61, 2.72, 2.73, 2.78], "Sc": [3.07, 3.08, 3.37, 3.38]}, "guest_Voronoi_volume_A3": 18.2, "largest_move_of_the_host_A": 0.09, "segregation_energy_eV": -0.28}}, {"form": "in place of Al, 2.2 Å from the plane", "such_places_per_nm2": 5.36, "r²SCAN": {"site_without_the_guest": {"neighbours": "6 Al at a mean 2.77 Å and 4 Sc at a mean 2.90 Å", "Voronoi_volume_A3": 17.2}, "guest_to_neighbours_A": {"Al": [2.54, 2.66, 2.67, 2.68, 2.69], "Sc": [2.88, 2.89, 2.9, 2.91]}, "guest_Voronoi_volume_A3": 16.6, "largest_move_of_the_host_A": 0.11, "segregation_energy_eV": -0.25}}, {"form": "in place of Al, 1.9 Å from the plane", "such_places_per_nm2": 5.36, "r²SCAN": {"site_without_the_guest": {"neighbours": "8 Al at a mean 2.85 Å and 4 Sc at a mean 3.06 Å", "Voronoi_volume_A3": 17.5}, "guest_to_neighbours_A": {"Al": [2.7, 2.7, 2.72, 2.72, 2.86, 2.86, 2.98, 2.98], "Sc": [2.97, 2.98, 3.15, 3.23]}, "guest_Voronoi_volume_A3": 17.1, "largest_move_of_the_host_A": 0.07, "segregation_energy_eV": -0.05}}, {"form": "in place of Al, 2.9 Å from the plane", "such_places_per_nm2": 5.36, "r²SCAN": {"site_without_the_guest": {"neighbours": "8 Al at a mean 2.88 Å and 4 Sc at a mean 3.00 Å", "Voronoi_volume_A3": 17.5}, "guest_to_neighbours_A": {"Al": [2.7, 2.85, 2.87, 2.87, 2.88, 2.88, 2.9, 2.91], "Sc": [2.93, 2.93, 3.09, 3.09]}, "guest_Voronoi_volume_A3": 17.3, "largest_move_of_the_host_A": 0.04, "segregation_energy_eV": -0.03}}, {"form": "in place of Al, 3.8 Å from the plane (the tightest site)", "such_places_per_nm2": 5.36, "r²SCAN": {"site_without_the_guest": {"neighbours": "8 Al at a mean 2.86 Å and 4 Sc at a mean 2.94 Å", "Voronoi_volume_A3": 16.9}, "guest_to_neighbours_A": {"Al": [2.67, 2.67, 2.86, 2.86, 2.88, 2.88, 2.93, 2.93], "Sc": [2.9, 2.91, 2.94, 3.04]}, "guest_Voronoi_volume_A3": 16.7, "largest_move_of_the_host_A": 0.05, "guest_Bader_charge_e": -0.84, "segregation_energy_eV": 0.0}}], "lowest_form": {"segregation_energy_eV": {"r²SCAN": -0.31, "PBEsol": -0.28, "RPBE": -0.23}, "agreement": "The methods agree on the sign. In r²SCAN, PBEsol and RPBE the boundary binds the guest. They span 0.08 eV, or 26% of the largest."}, "cohesion": {"method": "The cell is parted at the weakest cut that was found for the clean boundary (others may be as weak) by 13 Å of vacuum, with a dipole correction, and relaxed. The change in the work of separation is the guest's energy on the faces less that in its lowest form at the boundary (Rice and Wang's measure), so a positive one strengthens it and a negative one embrittles it. This is ideal brittle parting, with no plasticity, and it matters only as far as the guest gathers there. r²SCAN relaxed 6 of the potential's forms on the faces.", "lab_check": "Too few measurements could be compared to pass or fail our changes to cohesion in conducting compounds. r²SCAN had the right sign for 0 of 2 guests that mechanical tests find to strengthen NiAl's boundaries, or for 2 of 2 with the guest left where the cut finds it. No other compound was checked.", "with_the_guest_in_its_lowest_form_on_or_just_under_either_face": {"form": "in place of Al, 1.1 Å beneath the outermost plane of a face that ends in Al, though open to the vacuum", "r²SCAN": {"site_without_the_guest": {"neighbours": "5 Al at a mean 2.78 Å and 2 Sc at a mean 2.88 Å"}, "guest_to_neighbours_A": {"Al": [2.66, 2.66, 2.69, 2.78, 2.95], "Sc": [2.83, 2.83]}, "largest_move_of_the_host_A": 0.05, "guest_Bader_charge_e": -0.75, "change_in_work_function_eV": 0.01, "segregation_energy_eV": -0.11}, "change_in_work_of_separation_eV_per_guest": {"r²SCAN": 0.2, "PBEsol": 0.2, "RPBE": 0.08}, "at_this_coverage": {"r²SCAN": {"J_m2": 0.03, "percent_of_the_clean_work": 1.3}}, "agreement": "The methods agree on the sign. In r²SCAN, PBEsol and RPBE it raises the work of separation of the boundary. They span 0.12 eV, or 60% of the largest."}, "with_the_guest_left_where_that_cut_finds_it": "the same form"}, "structure": {"about": "The lowest form at the boundary, relaxed in r²SCAN, in Å, from the guest outwards. The boundary is normal to z.", "cell": [[12.26, 0.0, 0.0], [0.0, 9.138, 0.0], [0.0, 0.0, 26.415]], "atoms": "Zn 0.00 0.00 0.00; Al 0.00 -2.08 1.40; Al -0.01 2.41 1.06; Al 0.00 0.74 -2.58; Al 2.03 1.67 -0.65; Al -2.03 1.67 -0.65; Sc 2.03 -1.09 -1.67; Sc -2.04 -1.09 -1.67; Sc 2.05 0.09 2.12; Sc -2.05 0.09 2.12; Al 0.00 -3.02 -1.01; Al 0.00 3.48 -1.60; Al 0.00 1.61 3.52; Al 0.00 -1.97 -3.53; Al 4.09 -0.04 0.00; Al -4.09 -0.04 0.00; Al 0.00 -1.05 4.10; Al 2.03 -2.86 3.16; Al -2.04 -2.86 3.16; Sc 2.04 2.56 -3.48; Sc -2.04 2.56 -3.48; Al -4.08 -2.13 1.46; Al 4.08 -2.13 1.46; Al 4.08 2.43 1.05; Al -4.09 2.43 1.05; Al 2.04 -0.17 -4.43; Al -2.04 -0.17 -4.43; Al 4.08 0.74 -2.62; Al -4.08 0.74 -2.62; Sc 2.05 -4.54 0.38; Sc -2.05 -4.54 0.38; Al 2.05 -3.85 -2.57; Al -2.05 -3.85 -2.57; Al 4.08 -2.98 -1.00; Al -4.09 -2.98 -1.00; Al 0.00 4.56 2.48; Al 2.04 0.75 5.08; Al -2.04 0.75 5.08; Al 0.00 1.66 -5.33; Al 4.08 3.48 -1.60; Al -4.09 3.48 -1.60; Al 4.09 1.62 3.52; Al -4.09 1.62 3.52; Al 4.08 -1.98 -3.54; Al -4.08 -1.98 -3.54; Sc -2.04 3.52 4.21; Sc 2.04 3.52 4.21; Al -4.08 -1.05 4.11; Al 4.09 -1.05 4.11; Al 0.00 4.40 -4.38; Al 0.00 -3.80 5.12; Al 0.00 -1.07 -6.29; Al 6.13 1.69 -0.66; Sc 2.04 -2.90 -5.34; Sc -2.04 -2.90 -5.34; Sc 6.13 -1.08 -1.70; Sc 6.13 0.07 2.13; Al 4.09 4.54 2.51; Al 0.00 2.62 6.06; Al -4.09 4.54 2.51; Sc 2.04 -1.99 5.99; Sc -2.04 -1.99 5.99; Al 0.00 -0.15 6.90; Al 4.08 1.66 -5.34; Al -4.09 1.66 -5.34; Al 2.04 3.49 -6.23; Al -2.04 3.49 -6.23; Al 4.09 4.40 -4.39; Al -4.09 4.40 -4.39; Al 6.13 -2.86 3.17; Sc 6.13 2.56 -3.48; Sc 2.04 0.76 -7.19; Sc -2.04 0.76 -7.19; Al 6.13 -0.16 -4.44; Al 4.08 -1.07 -6.29; Al -4.09 -1.07 -6.29; Al -4.08 -3.80 5.13; Al 4.09 -3.80 5.13; Sc 6.13 -4.54 0.38; Al 6.13 -3.85 -2.57; Al 4.08 2.62 6.07; Al -4.09 2.62 6.07; Al 6.13 0.75 5.09; Al 4.09 -0.15 6.90; Al -4.09 -0.15 6.90; Al 0.00 -3.83 -7.13; Sc 6.13 3.52 4.22; Sc 2.04 1.68 7.86; Sc -2.04 1.68 7.86; Al 0.00 -2.89 7.85; Al 0.00 2.58 -8.06; Al 2.04 4.43 6.95; Al -2.04 4.43 6.95; Al 2.04 -1.96 -8.11; Al -2.04 -1.96 -8.11; Sc 6.13 -2.90 -5.34; Sc 6.13 -1.98 6.00; Al 2.04 -1.06 8.75; Al -2.04 -1.06 8.75; Al 4.09 -3.83 -7.13; Al -4.09 -3.83 -7.13; Al 0.00 -0.16 -9.08; Al 4.08 -2.89 7.86; Al -4.09 -2.89 7.86; Al 4.08 2.58 -8.06; Al -4.09 2.58 -8.06; Al 6.13 3.49 -6.24; Sc 6.13 0.77 -7.20; Al 0.00 3.51 8.81; Al 0.00 0.75 9.65; Al 4.09 -0.16 -9.08; Al -4.09 -0.16 -9.08; Al 0.00 -2.84 -9.69; Sc 6.13 1.68 7.86; Sc 2.04 4.41 -8.97; Sc -2.04 4.41 -8.97; Al 6.13 4.43 6.96; Al 4.08 3.51 8.81; Al -4.09 3.51 8.81; Al 2.04 1.65 -10.02; Al -2.04 1.65 -10.02; Al 6.13 -1.96 -8.12; Al 4.08 0.75 9.65; Al -4.09 0.75 9.65; Sc 2.04 -3.79 9.72; Sc -2.04 -3.79 9.72; Al 6.13 -1.06 8.75; Al 0.00 -1.98 10.58; Al -4.09 -2.84 -9.69; Al 4.09 -2.84 -9.69; Al 2.04 2.61 10.64; Al -2.04 2.61 10.64; Al 0.00 3.40 -10.68; Sc 2.04 -1.28 -11.08; Sc -2.04 -1.28 -11.08; Al 4.08 -1.98 10.58; Al -4.09 -1.98 10.58; Sc 2.04 -0.16 11.49; Sc -2.04 -0.16 11.49; Sc 6.13 4.40 -8.97; Al 0.00 0.92 -11.73; Al 6.13 1.65 -10.02; Al 4.09 3.40 -10.68; Al -4.09 3.40 -10.68; Sc 6.13 -3.79 9.72; Al 0.00 1.74 12.21; Al 0.00 4.41 11.60; Al 4.09 0.92 -11.73; Al -4.09 0.92 -11.73; Al 6.13 2.61 10.64; Al 0.00 -3.65 -12.16; Sc 6.13 -1.28 -11.08; Al 4.08 1.74 12.21; Al -4.09 1.74 12.21; Sc 6.13 -0.16 11.49; Al 2.04 -2.92 12.54; Al -2.04 -2.92 12.54; Al 4.08 4.41 11.60; Al -4.09 4.41 11.60; Al 0.00 -1.17 13.21; Al 4.09 -3.65 -12.16; Al -4.09 -3.65 -12.16; Sc 2.04 3.29 -12.82; Sc -2.04 3.29 -12.82; Al 4.09 -1.17 13.21; Al -4.09 -1.17 13.21; Al 6.13 -2.92 12.54; Sc 6.13 3.29 -12.82"}, "run_times": ["relaxations with the learned potential PET-MAD, which propose the guest's sites, 3 runs (108 to 168 atoms): 49 to 300 s each on 16 vCPUs (AMD EPYC, Intel Xeon).", "r²SCAN relaxation, 18 runs (108 to 168 atoms): 44 to 229 s each on 8 vCPUs (AMD EPYC).", "r²SCAN single point, with a search for lower electronic states, in the DFT code, 2 runs (108 atoms): 219 to 221 s each on 8 vCPUs (AMD EPYC).", "PBEsol stresses of the perfect crystal, for its lattice, in the DFT code (4 atoms): 5 s on 16 vCPUs (AMD EPYC).", "PBEsol single point, with a search for lower electronic states, in the DFT code, 2 runs (108 atoms): 71 to 83 s each on 8 vCPUs (AMD EPYC).", "RPBE stresses of the perfect crystal, for its lattice, in the DFT code (4 atoms): 5 s on 16 vCPUs (AMD EPYC).", "RPBE single point, with a search for lower electronic states, in the DFT code, 2 runs (108 atoms): 79 to 102 s each on 8 vCPUs (AMD EPYC).", "r²SCAN single point, with a search for lower electronic states, in the DFT code, 3 runs (168 atoms): 28 to 36 s each on one H100.", "r²SCAN single point, with a search for lower electronic states, in the DFT code, 7 runs (168 atoms): 24 to 46 s each on one H200.", "PBEsol single point, with a search for lower electronic states, in the DFT code (168 atoms): 17 s on one H100.", "PBEsol single point, with a search for lower electronic states, in the DFT code, 3 runs (168 atoms): 20 to 23 s each on one H200.", "RPBE single point, with a search for lower electronic states, in the DFT code, 3 runs (168 atoms): 20 to 23 s each on one H200.", "RPBE single point, with a search for lower electronic states, in the DFT code (168 atoms): 23 s on one H100."]}